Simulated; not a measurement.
{"formula": "Sr2AuAs2", "space_group": "C2/m", "property": "orbital make-up of the electronic states", "method": {"name": "r²SCAN+rVV10, with Löwdin's projections of the states", "program": "our DFT code", "known_error": "In our tests on 61 crystals, our DFT code and VASP agreed within 0.05 eV on a centre and 1 point on a share nine times in ten, but another choice of orbitals often changes a share by 10 to 60% of itself, and typically moves a centre by 0.1 eV, or by 0.3 for an early metal's d and 0.7 for a metal's p."}, "notes": ["Our DFT code projects the states on free atoms' orbitals, made orthogonal by Löwdin's method, and our own script averages over energy, so counts and shares are approximate.", "A shell's centre is the mean energy of the middle 80% of its filled states, over all its element's atoms, and its marks are the means around their 10% and 90% points. Its count includes its share of the bonds, so a formally empty shell has one too.", "Energies are from the Fermi level, and states are counted down to −12 eV, or −17 for As 4s and As 4p. A shell may have gaps between its marks, so its centre is a mean and needn't be a level. Weight in a distant band can pull a mark far out, and the centre too.", "Densities of states are of both spins, and are converged to about 5%, except beside narrow peaks and in dips. Those at the Fermi level are averaged over about 0.1 eV, so beside a steep edge they take in its tail.", "The rest of the states lies in shells that aren't named, such as most elements' outer s, or in no orbital, as between the atoms. Most metals' empty p shells aren't projected on, so their neighbours' counts and shares take in part of that weight.", "The empty d shell of Sr is projected on for the shares, and not for the counts.", "The d shell of Sr is wide enough to take in part of the neighbours' states, so its weight at the Fermi level can be too high.", "These states are calculated without spin–orbit coupling, which would split Au 5d."], "values": {"filled_shells": {"Au 5d": {"electrons_per_atom": 9.7, "centre_eV": -5.46, "lower_mark_eV": -6.3, "upper_mark_eV": -4.0}, "As 4s": {"electrons_per_atom": 1.8, "centre_eV": -11.07, "lower_mark_eV": -13.2, "upper_mark_eV": -7.1}, "As 4p": {"electrons_per_atom": 4.4, "centre_eV": -2.84, "lower_mark_eV": -6.2, "upper_mark_eV": -1.1}}, "states_at_the_fermi_level_per_eV_per_atom": 0.046, "mean_states_per_eV_per_atom_in_ranges_from_the_fermi_level": {"−1.5 to 0 eV": 0.31, "−0.3 to 0 eV": 0.043, "0 to 0.3 eV": 0.06, "0 to 1.5 eV": 0.4}, "shares_at_the_fermi_level_percent": {"As 4p": 45, "Sr 4d": 20, "As 4s": 10, "Au 5d": 7, "the rest": 17}, "states_at_the_fermi_level_per_eV_per_atom_of_its_element": {"Sr 4d": 0.023, "Au 5d": 0.017, "As 4s": 0.011, "As 4p": 0.051}}, "structure": {"cell": {"a": 11.545, "b": 4.409, "c": 11.114, "beta": 112.04}, "sites": [["Sr", "4i", 0.0832, 0, 0.4033], ["Sr", "4i", 0.3036, 0, 0.85], ["Au", "4i", 0.4256, 0, 0.1843], ["As", "4i", 0.0562, 0, 0.9237], ["As", "4i", 0.3349, 0, 0.3631]], "relaxed_in": "r²SCAN+rVV10", "starting_structure": "a calculated one from the Alexandria database"}, "ground_state": {"method": "r²SCAN+rVV10", "program": "our DFT code", "energy_above_hull_meV_per_atom": 80, "magnetic_order": "none"}, "notes_on_the_results": {"notes": ["Within 1.5 eV of the Fermi level the density of states, per eV and atom and averaged over about 0.1 eV, is highest (0.81) at −1.10 eV. It stays above half of that from −2.88 to −0.88 eV, which reaches beyond those 1.5 eV. Within 1.5 eV of the Fermi level it is lowest (0.042) at −0.05 eV."]}, "run_times": {"this_property": ["Our DFT code, r²SCAN+rVV10 single point with density of states, 2 runs (10 atoms, 9×9×9 k-mesh, 17×17×17 k-mesh for the density of states): 1.8 to 2.3 min each on 16 vCPUs (AMD EPYC).", "Of these, the runs added for the analysis of the shells (methods run: r²SCAN+rVV10) used 37 vCPU-minutes.", "Of these, the runs added for the analysis of the Fermi level (methods run: r²SCAN+rVV10) used 29 vCPU-minutes.", "A calculation may also rest on runs that weren't added for it."]}}